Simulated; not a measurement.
{"formula": "RbAmCl6", "space_group": "C2/m", "property": "effective masses", "method": {"name": "r²SCAN+rVV10 without spin–orbit coupling or phonons, as the bare bands' conductivity masses, averaged over each edge's carriers at 300 K", "program": "The DFT code and BoltzTraP2 26.3.1"}, "notes": ["A carrier's mass is the harmonic mean over directions.", "The distance to the next band is the least at one k-point, among the states within 0.1 eV of the edge.", "The moments are held in their order, which a real crystal may have lost at 300 K. Another order, even of nearly the same energy, can halve or double a heavy mass.", "Values are capped at 50 mₑ. A heavier mass is only rough, and the interpolation's noise can make it far too light.", "In reality an actinide's 5f bands are much changed by spin–orbit coupling and by correlation, which are left out, so the figures for any edge that is made of them are only a rough guide.", "The remaining notes are on the crystal's structure and ground state.", "Nearly all the compounds of Am from which the hull is built are copies of like elements' compounds, so a missing competing phase is likelier than usual.", "A partly filled 5f shell has several states in r²SCAN, and a calculation can end in one that is up to 0.1 eV per atom above the lowest, with another gap and another ranking of the magnetic orders. In our tests against measurement, r²SCAN bound trivalent americium too weakly, by about 0.8 eV for each Am atom, and tetravalent by 0.4. So it can make americium divalent where it really isn't.", "r²SCAN puts the filled 5f levels of americium too high and the empty ones too low, so the real gap may be much wider than r²SCAN's, as it was by 1.5 to 2 eV in our tests of three dioxides.", "r²SCAN+rVV10 can choose the wrong magnetic order, or give one to a crystal that really has none."], "caution": "Some of these results are doubtful; see the notes after them.", "values": {"electron_mass_mₑ": 2.1, "electron_masses_by_direction_mₑ": {"along a": 0.73, "normal to the ab plane": 36, "along b": "over 50"}, "electron_density_of_states_mass_mₑ": 5.5, "effective_density_of_conduction_states_at_300_K_per_cm3": 3.2e+20, "distance_to_the_next_conduction_band_of_its_spin_eV": 0.08, "hole_mass_mₑ": 3.5, "hole_masses_by_direction_mₑ": {"along b": 1.8, "at 6° from [10−1]": 3.4, "at 9° from [101]": "over 50"}, "hole_density_of_states_mass_mₑ": 6.7, "effective_density_of_valence_states_at_300_K_per_cm3": 4.3e+20, "distance_to_the_next_valence_band_of_its_spin_eV": 0.05}, "structure": {"cell": {"a": 8.111, "b": 9.737, "c": 6.283, "beta": 105.98}, "sites": [["Rb", "2a", 0, 0, 0], ["Am", "2d", 0, 0.5, 0.5], ["Cl", "4i", 0.2124, 0, 0.5792], ["Cl", "8j", 0.1101, 0.3191, 0.7901]], "relaxed_in": "r²SCAN+rVV10", "starting_structure": "a guess, made by putting other elements into another crystal's structure, with its cell estimated from like compounds, by learned potentials and a fit to DFT's volumes"}, "ground_state": {"method": "r²SCAN+rVV10", "program": "dft", "energy_above_hull_meV_per_atom": 94, "magnetic_order": "antiferromagnetic"}, "notes_on_the_results": {"notes": ["Electrons: 0.73 mₑ along a, 35.8 normal to the ab plane and 70 along b, with a harmonic mean of 2.11. Their density-of-states mass, with all bands and valleys, is 5.48 mₑ. At the edge's own wavevector, the next band of its spin lies 0.15 eV higher. Among the states within 0.1 eV of the edge, that vertical distance falls to about 0.08 eV.", "Holes: 1.82 mₑ along b, 3.42 at 6° from [10−1] and 73 at 9° from [101], with a harmonic mean of 3.50. Their density-of-states mass, with all bands and valleys, is 6.66 mₑ. At the edge's own wavevector, the next band of its spin lies 0.27 eV lower. Among the states within 0.1 eV of the edge, that vertical distance falls to about 0.05 eV.", "The gap of these bands, 0.61 eV, is well under HSE06's, 1.29, so their edges may be other states than the real ones, or have other shapes.", "The magnetic cell is twice as large as the crystal's primitive cell. That folds the bands, so the next band can be the same one, brought from another wavevector.", "The remaining notes are on the crystal's structure and ground state.", "The crystal's structure is within 0.1 Å of space group R-3m.", "The ground state's moments on americium are the spins alone, without the orbital moments that spin–orbit coupling brings. The real moments on americium, and their order, may be quite different, or they may vanish."], "on_the_method": {"known_error": "We have no test on magnets or on bands as narrow as its holes', whose masses depend strongly on the functional, and whose real carriers often hop as small polarons."}}, "run_times": {"this_property": ["r²SCAN+rVV10 single point with band energies, 6 runs (16 atoms, 96 k-points, spin-polarised): from 47 s (bands at 1 k-point) to 3.1 min (bands at 266 k-points) on 16 vCPUs (Intel Xeon), summing to 12 min.", "BoltzTraP2, band interpolation and Boltzmann transport (16 atoms, 16 bands, 546 irreducible k-points): 6 s on 4 vCPUs (Intel Xeon).", "Together these used 3.2 vCPU-hours."]}}